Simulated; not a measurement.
{"series": "A molecule breaks one of a surface atom's bonds (the proton's relay: none; the surface: Si₀.₅Ge₀.₅(100), with OH on each dimer's Si and H on its Ge, on alternate sides of the row; the site: 6; the bond: to *GeH (a dimer bond); the atom's end groups: (OH); the atom's bonds to the solid: 3)", "what_changes": "the etchant", "about": "These values are gathered from the members' own records, and the series may have further members that aren't given here. A pair of members is compared in the methods that have both. The methods disagree on it if two put it in opposite orders, each by more than any stated margin, and it's otherwise too close to tell if one is within that margin. Signs are counted likewise. A percentage is null where the mean size is within the margin. Agreement between methods doesn't show that they're right.", "quantities": [{"quantity": "the barrier from the lowest earlier minimum on the surface to the saddle, in eV", "methods_and_checks": ["Plane-wave PAW DFT on slabs in the DFT code, with no zero-point terms. A learned potential proposed the structures, r²SCAN+rVV10 converged them, and any other method is a single point on those. Where 17 saddles from the same search were set against experiments, mostly for small molecules on silicon and metals, r²SCAN+rVV10's energy from the gas was off by 0.38 eV on average (70% of their mean size), and too low in 16. Against seven measured activation energies of eliminations from silanes, halodisilanes and germanes in the gas, r²SCAN+rVV10 with zero-point terms was off by 0.18 eV on average (8%), and missed our mark on the changes between like reactions (0.28 eV off, or about 100% of their mean size). On those molecules ωB97M-V (7%) and CCSD(T) (5%) met our marks. The highest step of one atom's removal didn't predict the measured activation energies of eight whole etches of Si and SiO₂, and missed our mark. Three of those, all by halogens or their atoms, had a stage for which no path to a stable product was found, and the other five were off by 0.8 eV on average (about 80%). RPBE has no dispersion term, so can put a state that dispersion binds, as it does a large adsorbed molecule, far too high. The methods' agreement is therefore also counted without it."], "members": [{"member": "HBr", "note": "No path was found."}, {"member": "HCl", "note": "No path was found."}, {"member": "HF", "note": "Its own record lists a doubt.", "r²SCAN+rVV10": 1.61, "HSE06-D3(BJ)": 1.71, "rev-vdW-DF2": 1.49, "RPBE": 1.56, "ωB97M-V": 1.72}, {"member": "H₂O", "note": "Its own record lists a doubt.", "r²SCAN+rVV10": 1.3, "HSE06-D3(BJ)": 1.35, "rev-vdW-DF2": 1.26, "RPBE": 1.4, "ωB97M-V": 1.35}], "agreement": {"margin": 0.03, "all methods but RPBE": {"on_each_member's_sign": {"agree": 2, "disagree": 0}, "on_each_pair's_order": {"agree": 1, "disagree": 0}}, "all methods": {"on_each_member's_sign": {"agree": 2, "disagree": 0}, "on_each_pair's_order": {"agree": 1, "disagree": 0}}, "HSE06-D3(BJ) against r²SCAN+rVV10": {"on_each_member's_sign": {"agree": 2, "disagree": 0}, "on_each_pair's_order": {"agree": 1, "disagree": 0}, "mean_difference": 0.075, "mean_absolute_difference_as_percent_of_the_mean_size": 5.2, "mean_absolute_difference_in_changes_between_members_as_percent_of_their_mean_size": 16.1}, "rev-vdW-DF2 against r²SCAN+rVV10": {"on_each_member's_sign": {"agree": 2, "disagree": 0}, "on_each_pair's_order": {"agree": 1, "disagree": 0}, "mean_difference": -0.08, "mean_absolute_difference_as_percent_of_the_mean_size": 5.5, "mean_absolute_difference_in_changes_between_members_as_percent_of_their_mean_size": 25.8}, "ωB97M-V against r²SCAN+rVV10": {"on_each_member's_sign": {"agree": 2, "disagree": 0}, "on_each_pair's_order": {"agree": 1, "disagree": 0}, "mean_difference": 0.08, "mean_absolute_difference_as_percent_of_the_mean_size": 5.5, "mean_absolute_difference_in_changes_between_members_as_percent_of_their_mean_size": 19.4}, "RPBE against r²SCAN+rVV10": {"on_each_member's_sign": {"agree": 2, "disagree": 0}, "on_each_pair's_order": {"agree": 1, "disagree": 0}, "mean_difference": 0.025, "mean_absolute_difference_as_percent_of_the_mean_size": 5.2, "mean_absolute_difference_in_changes_between_members_as_percent_of_their_mean_size": 48.4}}}, {"quantity": "the largest rise on the whole way from the reactants to the products, any desorption included, in eV", "methods_and_checks": ["Plane-wave PAW DFT on slabs in the DFT code, with no zero-point terms. A learned potential proposed the structures, r²SCAN+rVV10 converged them, and any other method is a single point on those. Where 17 saddles from the same search were set against experiments, mostly for small molecules on silicon and metals, r²SCAN+rVV10's energy from the gas was off by 0.38 eV on average (70% of their mean size), and too low in 16. Against seven measured activation energies of eliminations from silanes, halodisilanes and germanes in the gas, r²SCAN+rVV10 with zero-point terms was off by 0.18 eV on average (8%), and missed our mark on the changes between like reactions (0.28 eV off, or about 100% of their mean size). On those molecules ωB97M-V (7%) and CCSD(T) (5%) met our marks. The highest step of one atom's removal didn't predict the measured activation energies of eight whole etches of Si and SiO₂, and missed our mark. Three of those, all by halogens or their atoms, had a stage for which no path to a stable product was found, and the other five were off by 0.8 eV on average (about 80%). RPBE has no dispersion term, so can put a state that dispersion binds, as it does a large adsorbed molecule, far too high. The methods' agreement is therefore also counted without it."], "members": [{"member": "HBr", "note": "No path was found."}, {"member": "HCl", "note": "No path was found."}, {"member": "HF", "note": "Its own record lists a doubt.", "r²SCAN+rVV10": 1.61, "HSE06-D3(BJ)": 1.71, "rev-vdW-DF2": 1.49, "RPBE": 1.56, "ωB97M-V": 1.72}, {"member": "H₂O", "note": "Its own record lists a doubt.", "r²SCAN+rVV10": 1.3, "HSE06-D3(BJ)": 1.35, "rev-vdW-DF2": 1.26, "RPBE": 1.4, "ωB97M-V": 1.35}], "agreement": {"margin": 0.03, "all methods but RPBE": {"on_each_member's_sign": {"agree": 2, "disagree": 0}, "on_each_pair's_order": {"agree": 1, "disagree": 0}}, "all methods": {"on_each_member's_sign": {"agree": 2, "disagree": 0}, "on_each_pair's_order": {"agree": 1, "disagree": 0}}, "HSE06-D3(BJ) against r²SCAN+rVV10": {"on_each_member's_sign": {"agree": 2, "disagree": 0}, "on_each_pair's_order": {"agree": 1, "disagree": 0}, "mean_difference": 0.075, "mean_absolute_difference_as_percent_of_the_mean_size": 5.2, "mean_absolute_difference_in_changes_between_members_as_percent_of_their_mean_size": 16.1}, "rev-vdW-DF2 against r²SCAN+rVV10": {"on_each_member's_sign": {"agree": 2, "disagree": 0}, "on_each_pair's_order": {"agree": 1, "disagree": 0}, "mean_difference": -0.08, "mean_absolute_difference_as_percent_of_the_mean_size": 5.5, "mean_absolute_difference_in_changes_between_members_as_percent_of_their_mean_size": 25.8}, "ωB97M-V against r²SCAN+rVV10": {"on_each_member's_sign": {"agree": 2, "disagree": 0}, "on_each_pair's_order": {"agree": 1, "disagree": 0}, "mean_difference": 0.08, "mean_absolute_difference_as_percent_of_the_mean_size": 5.5, "mean_absolute_difference_in_changes_between_members_as_percent_of_their_mean_size": 19.4}, "RPBE against r²SCAN+rVV10": {"on_each_member's_sign": {"agree": 2, "disagree": 0}, "on_each_pair's_order": {"agree": 1, "disagree": 0}, "mean_difference": 0.025, "mean_absolute_difference_as_percent_of_the_mean_size": 5.2, "mean_absolute_difference_in_changes_between_members_as_percent_of_their_mean_size": 48.4}}}, {"quantity": "the saddle's energy from the gas, in eV", "methods_and_checks": ["Plane-wave PAW DFT on slabs in the DFT code, with no zero-point terms. A learned potential proposed the structures, r²SCAN+rVV10 converged them, and any other method is a single point on those. Where 17 saddles from the same search were set against experiments, mostly for small molecules on silicon and metals, r²SCAN+rVV10's energy from the gas was off by 0.38 eV on average (70% of their mean size), and too low in 16. Against seven measured activation energies of eliminations from silanes, halodisilanes and germanes in the gas, r²SCAN+rVV10 with zero-point terms was off by 0.18 eV on average (8%), and missed our mark on the changes between like reactions (0.28 eV off, or about 100% of their mean size). On those molecules ωB97M-V (7%) and CCSD(T) (5%) met our marks. The highest step of one atom's removal didn't predict the measured activation energies of eight whole etches of Si and SiO₂, and missed our mark. Three of those, all by halogens or their atoms, had a stage for which no path to a stable product was found, and the other five were off by 0.8 eV on average (about 80%). RPBE has no dispersion term, so can put a state that dispersion binds, as it does a large adsorbed molecule, far too high. The methods' agreement is therefore also counted without it."], "members": [{"member": "HBr", "note": "No path was found."}, {"member": "HCl", "note": "No path was found."}, {"member": "HF", "note": "Its own record lists a doubt.", "r²SCAN+rVV10": 0.92, "HSE06-D3(BJ)": 1.08, "rev-vdW-DF2": 0.85, "RPBE": 1.26, "ωB97M-V": 1.07}, {"member": "H₂O", "note": "Its own record lists a doubt.", "r²SCAN+rVV10": 0.66, "HSE06-D3(BJ)": 0.74, "rev-vdW-DF2": 0.67, "RPBE": 1.22, "ωB97M-V": 0.74}], "agreement": {"margin": 0.03, "all methods but RPBE": {"on_each_member's_sign": {"agree": 2, "disagree": 0}, "on_each_pair's_order": {"agree": 1, "disagree": 0}}, "all methods": {"on_each_member's_sign": {"agree": 2, "disagree": 0}, "on_each_pair's_order": {"agree": 1, "disagree": 0}}, "HSE06-D3(BJ) against r²SCAN+rVV10": {"on_each_member's_sign": {"agree": 2, "disagree": 0}, "on_each_pair's_order": {"agree": 1, "disagree": 0}, "mean_difference": 0.12, "mean_absolute_difference_as_percent_of_the_mean_size": 15.2, "mean_absolute_difference_in_changes_between_members_as_percent_of_their_mean_size": 30.8}, "rev-vdW-DF2 against r²SCAN+rVV10": {"on_each_member's_sign": {"agree": 2, "disagree": 0}, "on_each_pair's_order": {"agree": 1, "disagree": 0}, "mean_difference": -0.03, "mean_absolute_difference_as_percent_of_the_mean_size": 5.1, "mean_absolute_difference_in_changes_between_members_as_percent_of_their_mean_size": 30.8}, "ωB97M-V against r²SCAN+rVV10": {"on_each_member's_sign": {"agree": 2, "disagree": 0}, "on_each_pair's_order": {"agree": 1, "disagree": 0}, "mean_difference": 0.115, "mean_absolute_difference_as_percent_of_the_mean_size": 14.6, "mean_absolute_difference_in_changes_between_members_as_percent_of_their_mean_size": 26.9}, "RPBE against r²SCAN+rVV10": {"on_each_member's_sign": {"agree": 2, "disagree": 0}, "on_each_pair's_order": {"agree": 1, "disagree": 0}, "mean_difference": 0.45, "mean_absolute_difference_as_percent_of_the_mean_size": 57.0, "mean_absolute_difference_in_changes_between_members_as_percent_of_their_mean_size": 84.6}}}, {"quantity": "the reaction energy, in eV", "methods_and_checks": ["Plane-wave PAW DFT on slabs in the DFT code, with no zero-point terms. A learned potential proposed the structures, r²SCAN+rVV10 converged them, and any other method is a single point on those. Where 17 saddles from the same search were set against experiments, mostly for small molecules on silicon and metals, r²SCAN+rVV10's energy from the gas was off by 0.38 eV on average (70% of their mean size), and too low in 16. Against seven measured activation energies of eliminations from silanes, halodisilanes and germanes in the gas, r²SCAN+rVV10 with zero-point terms was off by 0.18 eV on average (8%), and missed our mark on the changes between like reactions (0.28 eV off, or about 100% of their mean size). On those molecules ωB97M-V (7%) and CCSD(T) (5%) met our marks. The highest step of one atom's removal didn't predict the measured activation energies of eight whole etches of Si and SiO₂, and missed our mark. Three of those, all by halogens or their atoms, had a stage for which no path to a stable product was found, and the other five were off by 0.8 eV on average (about 80%). RPBE has no dispersion term, so can put a state that dispersion binds, as it does a large adsorbed molecule, far too high. The methods' agreement is therefore also counted without it."], "members": [{"member": "HBr", "note": "Its own record lists a doubt.", "r²SCAN+rVV10": -1.11, "HSE06-D3(BJ)": -1.12, "rev-vdW-DF2": -0.97, "RPBE": -0.31, "ωB97M-V": -1.21}, {"member": "HCl", "note": "Its own record lists a doubt.", "r²SCAN+rVV10": -1.12, "HSE06-D3(BJ)": -1.08, "rev-vdW-DF2": -0.99, "RPBE": -0.36, "ωB97M-V": -1.22}, {"member": "HF", "note": "Its own record lists a doubt.", "r²SCAN+rVV10": -1.57, "HSE06-D3(BJ)": -1.37, "rev-vdW-DF2": -1.39, "RPBE": -0.9, "ωB97M-V": -1.61}, {"member": "H₂O", "note": "Its own record lists a doubt.", "r²SCAN+rVV10": -1.08, "HSE06-D3(BJ)": -0.93, "rev-vdW-DF2": -0.92, "RPBE": -0.34, "ωB97M-V": -1.13}], "agreement": {"margin": 0.03, "all methods but RPBE": {"on_each_member's_sign": {"agree": 4, "disagree": 0}, "on_each_pair's_order": {"agree": 4, "disagree": 0, "too_close_to_tell": 2}}, "all methods": {"on_each_member's_sign": {"agree": 4, "disagree": 0}, "on_each_pair's_order": {"agree": 3, "disagree": 1, "too_close_to_tell": 2}}, "HSE06-D3(BJ) against r²SCAN+rVV10": {"on_each_member's_sign": {"agree": 4, "disagree": 0}, "on_each_pair's_order": {"agree": 4, "disagree": 0, "too_close_to_tell": 2}, "mean_difference": 0.095, "mean_absolute_difference_as_percent_of_the_mean_size": 8.2, "mean_absolute_difference_in_changes_between_members_as_percent_of_their_mean_size": 50.0}, "rev-vdW-DF2 against r²SCAN+rVV10": {"on_each_member's_sign": {"agree": 4, "disagree": 0}, "on_each_pair's_order": {"agree": 4, "disagree": 0, "too_close_to_tell": 2}, "mean_difference": 0.153, "mean_absolute_difference_as_percent_of_the_mean_size": 12.5, "mean_absolute_difference_in_changes_between_members_as_percent_of_their_mean_size": 11.5}, "ωB97M-V against r²SCAN+rVV10": {"on_each_member's_sign": {"agree": 4, "disagree": 0}, "on_each_pair's_order": {"agree": 4, "disagree": 0, "too_close_to_tell": 2}, "mean_difference": -0.0725, "mean_absolute_difference_as_percent_of_the_mean_size": 5.9, "mean_absolute_difference_in_changes_between_members_as_percent_of_their_mean_size": 15.5}, "RPBE against r²SCAN+rVV10": {"on_each_member's_sign": {"agree": 4, "disagree": 0}, "on_each_pair's_order": {"agree": 3, "disagree": 0, "too_close_to_tell": 3}, "mean_difference": 0.743, "mean_absolute_difference_as_percent_of_the_mean_size": 60.9, "mean_absolute_difference_in_changes_between_members_as_percent_of_their_mean_size": 27.7}}}, {"quantity": "the adsorption energy, in eV", "methods_and_checks": ["Plane-wave PAW DFT on slabs in the DFT code, with no zero-point terms. A learned potential proposed the structures, r²SCAN+rVV10 converged them, and any other method is a single point on those. Where 17 saddles from the same search were set against experiments, mostly for small molecules on silicon and metals, r²SCAN+rVV10's energy from the gas was off by 0.38 eV on average (70% of their mean size), and too low in 16. Against seven measured activation energies of eliminations from silanes, halodisilanes and germanes in the gas, r²SCAN+rVV10 with zero-point terms was off by 0.18 eV on average (8%), and missed our mark on the changes between like reactions (0.28 eV off, or about 100% of their mean size). On those molecules ωB97M-V (7%) and CCSD(T) (5%) met our marks. The highest step of one atom's removal didn't predict the measured activation energies of eight whole etches of Si and SiO₂, and missed our mark. Three of those, all by halogens or their atoms, had a stage for which no path to a stable product was found, and the other five were off by 0.8 eV on average (about 80%). RPBE has no dispersion term, so can put a state that dispersion binds, as it does a large adsorbed molecule, far too high. The methods' agreement is therefore also counted without it."], "members": [{"member": "HCl", "note": "Its own record lists a doubt.", "r²SCAN+rVV10": -0.47, "HSE06-D3(BJ)": -0.5, "rev-vdW-DF2": -0.46, "RPBE": -0.14, "ωB97M-V": -0.42}, {"member": "HF", "note": "Its own record lists a doubt.", "r²SCAN+rVV10": -0.69, "HSE06-D3(BJ)": -0.63, "rev-vdW-DF2": -0.64, "RPBE": -0.31, "ωB97M-V": -0.65}, {"member": "H₂O", "note": "Its own record lists a doubt.", "r²SCAN+rVV10": -0.64, "HSE06-D3(BJ)": -0.6, "rev-vdW-DF2": -0.58, "RPBE": -0.18, "ωB97M-V": -0.61}], "agreement": {"margin": 0.03, "all methods but RPBE": {"on_each_member's_sign": {"agree": 3, "disagree": 0}, "on_each_pair's_order": {"agree": 2, "disagree": 0, "too_close_to_tell": 1}}, "all methods": {"on_each_member's_sign": {"agree": 3, "disagree": 0}, "on_each_pair's_order": {"agree": 2, "disagree": 0, "too_close_to_tell": 1}}, "HSE06-D3(BJ) against r²SCAN+rVV10": {"on_each_member's_sign": {"agree": 3, "disagree": 0}, "on_each_pair's_order": {"agree": 2, "disagree": 0, "too_close_to_tell": 1}, "mean_difference": 0.0233, "mean_absolute_difference_as_percent_of_the_mean_size": 7.2, "mean_absolute_difference_in_changes_between_members_as_percent_of_their_mean_size": 40.9}, "rev-vdW-DF2 against r²SCAN+rVV10": {"on_each_member's_sign": {"agree": 3, "disagree": 0}, "on_each_pair's_order": {"agree": 3, "disagree": 0}, "mean_difference": 0.04, "mean_absolute_difference_as_percent_of_the_mean_size": 6.7, "mean_absolute_difference_in_changes_between_members_as_percent_of_their_mean_size": 22.7}, "ωB97M-V against r²SCAN+rVV10": {"on_each_member's_sign": {"agree": 3, "disagree": 0}, "on_each_pair's_order": {"agree": 3, "disagree": 0}, "mean_difference": 0.04, "mean_absolute_difference_as_percent_of_the_mean_size": 6.7, "mean_absolute_difference_in_changes_between_members_as_percent_of_their_mean_size": 9.1}, "RPBE against r²SCAN+rVV10": {"on_each_member's_sign": {"agree": 3, "disagree": 0}, "on_each_pair's_order": {"agree": 3, "disagree": 0}, "mean_difference": 0.39, "mean_absolute_difference_as_percent_of_the_mean_size": 65.0, "mean_absolute_difference_in_changes_between_members_as_percent_of_their_mean_size": 59.1}}}]}